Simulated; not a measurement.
{"formula": "Na2SO4", "space_group": "Fddd", "property": "the electronic and static permittivities, Born charges and optical vibrations at Γ", "method": {"name": "the dielectric response, starting from the crystal as relaxed in HSE06+D3", "program": "our DFT code", "run_in": "HSE06+D3", "as_run": ["Our DFT code calculated the response to a field and the vibrations at Γ by perturbation theory in HSE06+D3, for the relaxed crystal. The force constants come from a coarser k-mesh than usual, and are corrected by the change that r²SCAN shows between the two."], "by_quantity": ["birefringence: HSE06+D3, of the electrons alone, at long wavelengths; in size", "refractive index: HSE06+D3, of the electrons alone, at long wavelengths"], "in_general": "Perturbation theory gives the electronic permittivity and, except in most magnets, the Born charges. Where it can't take the ground state's functional, another stands in. Harmonic vibrations give the ions' part. Against measurements, r²SCAN's electronic permittivity was typically 5% off (HSE06's 2%), at worst 31% high or 66% low, and the top frequency 3%. Across 120 crystals, r²SCAN's static permittivity was typically 4% off below 20, and 21% above. Our DFT code gives the electrons' response and force constants. A repeat uses VASP. Our own scripts take slopes where runs give only forces or Berry phases, impose symmetry and sum rules, find the modes, and apply Gonze and Lee's formulas."}, "notes": ["Our DFT code calculated the response to a field and the vibrations at Γ by perturbation theory in HSE06+D3, for the relaxed crystal. The force constants come from a coarser k-mesh than usual, and are corrected by the change that r²SCAN shows between the two."], "structure": {"origin_choice": 2, "cell": {"a": 5.793, "b": 9.628, "c": 12.17}, "sites": [["Na", "16f", 0.125, 0.4411, 0.125], ["S", "8a", 0.125, 0.125, 0.125], ["O", "32h", 0.0218, 0.2846, 0.4434]], "relaxed_in": "HSE06+D3", "starting_structure": "a measured one from the Crystallography Open Database"}, "values": {"electronic_permittivity": 2.16, "static_permittivity": 5.1, "refractive_index": 1.471, "birefringence": 0.015, "lowest_optical_vibration_at_Γ_in_cm⁻¹": 88, "highest_vibration_at_Γ_without_the_longitudinal_shift_in_cm⁻¹": 1191, "highest_vibration_at_Γ_with_the_longitudinal_shift_in_cm⁻¹": 1243}, "notes_on_the_results": {"notes": ["Electronic permittivity ε∞, with the ions held: 2.14 along a, 2.19 along b and 2.16 along c, with a mean of 2.16. Well below the gap and above the vibrations, the mean gives a refractive index of 1.471, and the birefringence is 0.015.", "Born charges in e, as means over directions: Na +1.11, S +3.25, O −1.36 (principal values −2.08, −1.05 and −0.96).", "Static permittivity, with the ions free and the cell held: 5.12 along a, 6.29 along b and 3.95 along c, with a mean of 5.12. Of the 2.96 that the ions add to the mean, 0.79 comes from the vibration at 196 cm⁻¹ (kinetic energy 64% Na and 27% O), 0.69 from that at 151 cm⁻¹ (64% O and 32% Na) and 0.53 from that at 199 cm⁻¹ (60% O and 35% Na). The polar vibrations' mean frequency, weighted by what each adds and taken over inverse squares, is 201 cm⁻¹.", "Optical vibrations at Γ, without the longitudinal shift, run from 88 to 1191 cm⁻¹, and number 39. The lowest one's kinetic energy is 48% Na, 37% O and 14% S, and the highest one's 55% O and 45% S. With the field that a long polar wave brings, the highest frequency in any direction is 1243 cm⁻¹."]}, "run_times": {"this_calculation": ["Our DFT code, HSE06+D3 DFPT Γ-point phonons with their ground state (14 atoms, 3×3×3 k-mesh): 4.4 min on 16 vCPUs (Intel Xeon).", "Our DFT code, r²SCAN DFPT Γ-point phonons with their ground state, 2 runs (14 atoms): 76 s (3×3×3 k-mesh) and 3.5 min (63 k-points) on 16 vCPUs (Intel Xeon).", "Our DFT code, HSE06 single point (14 atoms, 16 k-points): 9 s on 16 vCPUs (AMD EPYC).", "Our DFT code, HSE06 DFPT permittivity and Born charges with their ground state (14 atoms, 16 k-points): 79 s on 16 vCPUs (AMD EPYC).", "Together these used 2.8 vCPU-hours."]}}